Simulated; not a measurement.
{"formula": "GaSb3Se6", "space_group": "Cmc2_1", "property": "band gap under pressure", "method": {"name": "r²SCAN+rVV10, from cells of slightly less and more volume with the shape and atoms relaxed, at 0 K", "program": "dft", "known_error": "In our tests of r²SCAN on nine mostly stiff crystals without moments, the gap's dE/d ln V was on average 1.0 eV from the measured one and its dE/dP 7 meV per GPa, though a soft crystal's error per GPa can be many times that."}, "notes": ["Its molecules, chains or layers are only weakly bound to one another, so the modulus, and any slope per GPa, is rough.", "The slopes leave out spin–orbit coupling, which can change them.", "The remaining notes are on the crystal's structure and ground state.", "Without spin–orbit coupling, a narrow gap in r²SCAN+rVV10 of a compound of Sb, Te, Hg or Tl can be too wide as well as too narrow."], "caution": "Some of these results are doubtful; see the notes after them.", "structure": {"cell": {"a": 11.62, "b": 14.452, "c": 6.883}, "sites": [["Ga", "4a", 0, 0.2196, 0], ["Sb", "4a", 0, 0.3778, 0.4653], ["Sb", "8b", 0.183, 0.1179, 0.3531], ["Se", "4a", 0, 0.0589, 0.1141], ["Se", "4a", 0, 0.2196, 0.6533], ["Se", "8b", 0.1601, 0.4689, 0.6633], ["Se", "8b", 0.171, 0.2765, 0.1615]], "relaxed_in": "r²SCAN+rVV10", "starting_structure": "a calculated one from the Alexandria database"}, "values": {"gap_slope_with_pressure_meV_per_GPa": null, "gap_slope_with_log_volume_eV": null, "least_direct_gap_slope_with_log_volume_eV": 1.32, "hydrostatic_bulk_modulus_GPa": 18.6}, "ground_state": {"method": "r²SCAN+rVV10", "program": "dft", "energy_above_hull_meV_per_atom": 91, "band_gap_eV": 1.06, "band_gap_with_spin_orbit_eV": 0.98, "magnetic_order": "none"}, "notes_on_the_results": {"notes": ["With 2% less and more volume (steps of 0.02 in ln V), and the shape and atoms relaxed, the pressure changes by +0.40 and −0.35 GPa, which is a bulk modulus of 18.6 GPa. Each 1% of volume changes a by 0.18%, b by 0.44% and c by 0.38%.", "The r²SCAN+rVV10 gap changes by −11 meV when squeezed and by +21 meV when stretched. Those make no single slope. The squeezed side alone gives a dE/d ln V of 0.57 eV and the stretched side 1.06, and neither counts as a result.", "The least direct gap changes by −23 meV when squeezed and by +29 meV when stretched, so its dE/d ln V is 1.32 eV and its dE/dP is −70.8 meV per GPa.", "In this method a strain lowers the structure's energy, so it is mechanically unstable, and these results are for it with its symmetry kept."]}, "run_times": {"this_property": ["r²SCAN+rVV10 relaxation in a fixed cell, 8 runs (20 atoms, 64 k-points): from 32 s (5 steps) to 2.0 min (8 steps) on 16 vCPUs, summing to 9.0 min.", "r²SCAN+rVV10 single point with band energies, 3 runs (20 atoms, 16 k-points): from 22 s (bands at 47 k-points) to 25 s (bands at 25 k-points) on 16 vCPUs (Intel Xeon), summing to 71 s.", "Together these used 2.7 vCPU-hours."]}}